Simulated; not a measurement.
{"material": "amorphous SiO₂/largely crystalline HfO₂ with an oxide layer of 50% Bi and 50% Ge", "family": "dipole layers between amorphous silica and largely crystalline hafnia", "design": {"dopant": "Ge", "codopant": "Bi", "share": 50}, "added_cations_1e14_per_cm2": {"Bi": 3.63, "Ge": 3.63}, "method": "Learned potentials made this structure. NEP89 quenched the two films, and PET-MAD relaxed them, and then, with every mass set to 25 u, melted the middle of the stack at 5000 K, held it at 3200 K for 4.5 ps, cooled it to 1400 K in 9 ps and then to 100 K, and relaxed it. r²SCAN at 500 eV (PAW, Γ point, dipole correction) then relaxed it for up to 12 steps, towards 0.12 eV/Å. Atoms tagged 0 stayed where the potentials put them, and those tagged 2 moved as one body. The undoped stacks' and crystalline oxides' values were calculated beforehand in the DFT code, with the same PAW files. A threshold shift is the vacuum step of a blank, which is the same stack with a layer of HfO₂, less this stack's.", "check_against_measurements": "This method missed its check: for six elements, differences between mean shifts were 0.32 V off, where 0.25 was allowed and predicting no change gives 0.44. That supports a large change's direction, and not its size. The other quantities are unchecked. No measured shift was compared for Bi. No measured shift was compared for Ge.", "limits": "There is no silicon channel, gate metal or fixed charge, and the layer was put at the interface by hand. The potentials have no explicit long-range electrostatics. PET-MAD's energies favour large dipoles more than r²SCAN's do, so it probably exaggerates differences between layers. The slab's free faces can set its gap. The melt's height is fixed by an assumed volume for each oxide, which the added thickness mostly repeats.", "note": "This is one small glass. Its step scatters from glass to glass by 0.6 to 1.2 V, depending on the layer, so only the mean of many is a prediction. A state's shares are as the DFT code divides it among the atoms, and another division would give other shares.", "zero_of_the_shifts": "The blank only adds HfO₂ to HfO₂, which should shift nothing, yet its vacuum step lies 0.26 ± 0.05 V from that of the stack with no layer, for an unknown cause. So the zero of these shifts is unsure by about that much, and those from the blank were mostly more negative than the measured ones.", "threshold_shift_of_all_cells_V": {"mean": -0.493, "standard_error": 0.067, "cells": 128, "mean_from_the_stack_with_no_layer": -0.228}, "r2SCAN": {"vacuum_step_hafnia_less_silica_eV": -2.106, "slab_gap_eV": 4.102, "highest_filled_state_shares": {"Si": 0.02, "O": 0.96, "Hf": 0.0, "Ge": 0.0, "Bi": 0.01}, "lowest_empty_state_shares": {"Si": 0.01, "O": 0.51, "Hf": 0.16, "Ge": 0.18, "Bi": 0.14}, "threshold_shift_V": 0.189, "largest_force_left_eV_per_angstrom": 0.056, "dopants": {"Bi": {"effective_coordination_number": 4.39, "oxygen_bond_angstrom": 2.227, "share_of_its_oxygens_on_Si": 0.4, "share_of_its_oxygens_on_Hf": 0.6}, "Ge": {"effective_coordination_number": 4.17, "oxygen_bond_angstrom": 1.774, "share_of_its_oxygens_on_Si": 0.33, "share_of_its_oxygens_on_Hf": 0.53}}, "Si_O_Si_bridges": 40, "oxygens_on_one_Si": 16, "O_O_bonds": 0}, "structure_from_the_learned_potentials": {"cell_angstrom": [10.5, 10.5, 29.0], "elements": "Si Si O O Si O Si O O O O O Si O O O Si O O O O Si O O Si O O O O O Si O O O O O O Si O O Si O O O Si O O O O O O Si O Si O O O Si O Si Si O Si Si Si Si Si O Si O Si O O O O Hf O Hf O O Hf O O Hf Hf Hf O Hf Hf O Hf O O O O O O O O Hf Hf O O O Hf Hf O Hf O O O O O Hf O O Hf Hf O O O Hf O O O O O Hf O O O Hf Hf O O O O Hf Hf Hf O O O O Ge O O O O Ge Ge Bi O Ge O O O Bi O Bi O O Bi O O O", "tags": "1110110010101001010011110011100110001110111001110010000001111010000001102221222211111211211112222121222122122211211222111121112111222122112121211111111111111111111111", "positions_angstrom": [[7.038, 2.505, 15.524], [4.379, 3.65, 14.936], [9.494, 7.325, 10.017], [8.092, 8.083, 7.629], [0.279, 3.091, 8.946], [4.577, 4.398, 16.349], [3.524, 4.917, 7.655], [3.116, 3.634, 6.71], [0.492, 0.988, 12.514], [4.098, 6.416, 5.163], [4.01, 3.177, 11.215], [0.769, 2.7, 5.734], [8.14, 7.048, 15.097], [2.774, 8.664, 6.133], [2.64, 6.227, 7.296], [7.593, 1.314, 9.655], [5.498, 5.743, 5.795], [0.314, 4.648, 9.404], [1.29, 6.825, 5.207], [4.812, 10.078, 5.727], [1.841, 9.49, 10.32], [3.652, 4.65, 10.667], [1.668, 2.246, 17.607], [3.832, 0.52, 10.635], [6.309, 0.128, 5.921], [5.06, 5.32, 7.302], [3.116, 2.617, 15.187], [2.457, 5.155, 11.643], [3.208, 4.506, 9.153], [6.863, 2.955, 7.364], [2.055, 2.389, 6.69], [5.206, 2.143, 9.134], [9.025, 5.896, 14.33], [10.346, 6.828, 7.548], [1.585, 2.335, 8.248], [8.13, 5.674, 8.642], [10.261, 3.567, 13.014], [7.418, 1.039, 11.273], [5.957, 1.584, 11.653], [6.619, 6.899, 5.739], [10.106, 2.239, 12.022], [10.41, 2.4, 10.404], [4.235, 8.407, 10.182], [3.594, 10.123, 8.162], [2.75, 7.057, 5.902], [6.236, 7.733, 11.798], [4.837, 5.785, 10.703], [7.535, 10.001, 11.857], [6.418, 1.572, 5.162], [9.166, 7.465, 5.307], [8.517, 1.902, 12.068], [3.431, 10.082, 6.556], [10.021, 4.987, 5.797], [7.791, 7.989, 6.022], [2.642, 0.963, 6.192], [6.151, 4.342, 5.188], [6.517, 0.387, 7.506], [2.918, 5.856, 13.033], [7.835, 8.254, 13.907], [3.349, 9.738, 9.761], [4.72, 1.852, 10.654], [9.66, 3.036, 7.717], [4.754, 7.316, 11.275], [9.029, 7.041, 8.468], [10.364, 6.546, 5.937], [6.956, 3.012, 5.731], [6.589, 1.735, 8.392], [8.534, 3.008, 5.335], [9.867, 3.431, 6.142], [5.772, 2.926, 14.554], [6.789, 8.884, 12.802], [7.341, 9.453, 5.469], [5.987, 7.413, 23.832], [8.379, 9.162, 21.825], [3.18, 0.412, 23.779], [5.497, 4.133, 18.193], [5.658, 2.163, 22.021], [9.796, 0.409, 22.31], [5.986, 0.413, 23.832], [3.13, 9.163, 21.823], [0.166, 7.248, 18.248], [4.248, 6.027, 18.129], [1.596, 5.708, 17.96], [0.426, 3.952, 17.949], [8.315, 9.948, 16.136], [7.131, 9.162, 23.409], [4.106, 2.08, 18.006], [8.31, 2.1, 19.714], [4.545, 7.412, 22.305], [10.204, 9.163, 18.469], [3.068, 9.111, 19.749], [1.814, 0.395, 19.483], [0.362, 4.253, 15.904], [5.658, 5.662, 22.02], [3.129, 2.164, 21.823], [0.738, 0.409, 23.835], [3.129, 5.666, 21.823], [2.118, 10.482, 16.822], [8.428, 3.913, 23.784], [8.242, 5.412, 19.71], [1.883, 5.66, 23.41], [5.987, 3.914, 23.834], [0.408, 9.161, 22.022], [1.732, 3.871, 19.645], [7.132, 5.662, 23.41], [1.882, 2.16, 23.41], [4.246, 7.9, 15.776], [7.132, 2.161, 23.411], [0.737, 3.91, 23.838], [3.178, 3.912, 23.778], [6.702, 5.791, 18.442], [1.683, 7.566, 19.586], [8.379, 2.163, 21.826], [5.763, 7.395, 17.485], [9.007, 7.958, 16.152], [3.179, 7.413, 23.781], [9.795, 7.41, 22.31], [4.546, 3.913, 22.306], [4.26, 0.424, 20.175], [1.253, 7.922, 16.516], [9.502, 3.882, 20.216], [2.956, 5.771, 19.65], [0.407, 5.66, 22.023], [4.281, 3.964, 19.955], [9.285, 7.324, 20.034], [9.53, 5.52, 18.142], [0.406, 2.161, 22.025], [2.867, 2.188, 19.665], [7.007, 3.631, 19.613], [9.719, 0.538, 20.165], [0.739, 7.41, 23.835], [1.884, 9.159, 23.409], [9.795, 3.91, 22.311], [6.386, 9.19, 16.353], [8.428, 7.413, 23.785], [8.428, 0.411, 23.783], [6.911, 8.477, 18.798], [8.452, 9.341, 19.683], [4.546, 0.414, 22.307], [0.258, 0.609, 18.141], [5.657, 9.163, 22.019], [7.113, 0.476, 20.105], [8.379, 5.664, 21.825], [9.681, 2.349, 18.165], [1.234, 9.469, 15.644], [7.456, 0.961, 15.225], [5.521, 9.526, 13.611], [4.137, 7.394, 20.309], [3.761, 7.194, 12.567], [3.104, 1.508, 16.556], [4.98, 9.422, 15.27], [9.105, 5.283, 10.471], [8.331, 3.38, 15.138], [9.704, 4.268, 14.597], [1.797, 9.413, 14.027], [1.74, 6.297, 14.001], [6.644, 2.766, 17.094], [2.711, 6.269, 15.991], [4.33, 8.959, 18.236], [0.713, 9.458, 12.114], [8.355, 0.214, 17.923], [6.8, 6.594, 15.854], [5.693, 0.204, 18.417], [10.301, 10.468, 15.996], [4.462, 0.458, 15.89], [3.906, 4.8, 13.856]]}, "structure_after_r2SCAN": {"cell_angstrom": [10.5, 10.5, 29.0], "elements": "Si Si O O Si O Si O O O O O Si O O O Si O O O O Si O O Si O O O O O Si O O O O O O Si O O Si O O O Si O O O O O O Si O Si O O O Si O Si Si O Si Si Si Si Si O Si O Si O O O O Hf O Hf O O Hf O O Hf Hf Hf O Hf Hf O Hf O O O O O O O O Hf Hf O O O Hf Hf O Hf O O O O O Hf O O Hf Hf O O O Hf O O O O O Hf O O O Hf Hf O O O O Hf Hf Hf O O O O Ge O O O O Ge Ge Bi O Ge O O O Bi O Bi O O Bi O O O", "tags": "1110110010101001010011110011100110001110111001110010000001111010000001102221222211111211211112222121222122122211211222111121112111222122112121211111111111111111111111", "positions_angstrom": [[7.035, 2.661, 15.124], [4.376, 3.802, 14.525], [9.505, 7.323, 10.016], [8.092, 8.083, 7.629], [0.282, 3.083, 8.921], [4.576, 4.501, 15.956], [3.524, 4.917, 7.655], [3.116, 3.634, 6.71], [0.471, 0.952, 12.432], [4.098, 6.416, 5.163], [4.104, 3.215, 11.243], [0.769, 2.7, 5.734], [8.191, 7.112, 14.844], [2.774, 8.664, 6.133], [2.64, 6.227, 7.296], [7.654, 1.394, 9.597], [5.498, 5.743, 5.795], [0.324, 4.624, 9.423], [1.29, 6.825, 5.207], [4.812, 10.078, 5.727], [1.935, 9.342, 10.235], [3.732, 4.65, 10.594], [1.648, 2.438, 17.187], [3.764, 0.555, 10.638], [6.309, 0.128, 5.921], [5.06, 5.32, 7.302], [3.089, 2.79, 14.714], [2.464, 5.248, 11.394], [3.266, 4.395, 9.114], [6.863, 2.955, 7.364], [2.055, 2.389, 6.69], [5.207, 2.112, 9.138], [9.084, 6.03, 14.008], [10.346, 6.828, 7.548], [1.585, 2.335, 8.248], [8.13, 5.674, 8.642], [10.337, 3.615, 12.787], [7.47, 1.072, 11.187], [5.985, 1.506, 11.6], [6.619, 6.899, 5.739], [10.127, 2.217, 11.916], [10.401, 2.309, 10.309], [4.459, 8.5, 10.046], [3.594, 10.123, 8.162], [2.75, 7.057, 5.902], [6.391, 7.653, 11.655], [4.912, 5.794, 10.573], [7.672, 9.996, 11.615], [6.418, 1.572, 5.162], [9.166, 7.465, 5.307], [8.525, 1.945, 12.022], [3.431, 10.082, 6.556], [10.021, 4.987, 5.797], [7.791, 7.989, 6.022], [2.642, 0.963, 6.192], [6.151, 4.342, 5.188], [6.517, 0.387, 7.506], [2.886, 6.041, 12.725], [7.956, 8.435, 13.732], [3.42, 9.742, 9.734], [4.721, 1.842, 10.659], [9.66, 3.036, 7.717], [4.882, 7.344, 11.101], [9.029, 7.041, 8.468], [10.364, 6.546, 5.937], [6.956, 3.012, 5.731], [6.589, 1.735, 8.392], [8.534, 3.008, 5.335], [9.867, 3.431, 6.142], [5.775, 3.09, 14.154], [6.891, 8.91, 12.543], [7.341, 9.453, 5.469], [5.986, 7.61, 23.286], [8.378, 9.359, 21.279], [3.178, 0.609, 23.234], [5.472, 4.292, 17.766], [5.656, 2.36, 21.475], [9.795, 0.606, 21.764], [5.985, 0.61, 23.287], [3.128, 9.361, 21.277], [0.051, 7.422, 17.664], [4.156, 6.202, 17.635], [1.486, 5.873, 17.539], [0.345, 4.107, 17.656], [8.277, 10.039, 15.565], [7.129, 9.359, 22.864], [4.089, 2.218, 17.491], [8.264, 2.277, 19.162], [4.544, 7.61, 21.76], [10.247, 9.339, 18.047], [3.004, 9.294, 19.215], [1.778, 0.566, 18.997], [0.4, 4.397, 15.574], [5.656, 5.859, 21.474], [3.128, 2.361, 21.277], [0.736, 0.606, 23.29], [3.128, 5.863, 21.278], [2.047, 10.691, 16.352], [8.426, 4.111, 23.238], [8.198, 5.614, 19.185], [1.881, 5.857, 22.865], [5.985, 4.111, 23.288], [0.406, 9.358, 21.477], [1.736, 4.05, 19.225], [7.13, 5.859, 22.865], [1.881, 2.357, 22.865], [4.219, 7.978, 15.331], [7.13, 2.359, 22.865], [0.736, 4.108, 23.293], [3.176, 4.11, 23.233], [6.603, 5.986, 18.026], [1.662, 7.76, 19.054], [8.377, 2.361, 21.28], [5.686, 7.574, 17.053], [9.037, 7.978, 15.964], [3.177, 7.61, 23.236], [9.793, 7.607, 21.765], [4.544, 4.111, 21.76], [4.247, 0.618, 19.64], [1.288, 8.074, 16.068], [9.546, 4.079, 19.621], [2.882, 5.997, 19.159], [0.405, 5.858, 21.478], [4.277, 4.118, 19.461], [9.246, 7.499, 19.493], [9.422, 5.675, 17.599], [0.405, 2.358, 21.48], [2.848, 2.342, 19.148], [7.011, 3.843, 19.166], [9.684, 0.749, 19.626], [0.737, 7.607, 23.29], [1.882, 9.356, 22.864], [9.793, 4.107, 21.766], [6.339, 9.325, 15.889], [8.426, 7.61, 23.239], [8.427, 0.608, 23.237], [6.842, 8.659, 18.345], [8.43, 9.514, 19.143], [4.545, 0.611, 21.762], [0.216, 0.757, 17.625], [5.656, 9.36, 21.474], [7.092, 0.672, 19.553], [8.377, 5.862, 21.28], [9.61, 2.477, 17.606], [1.286, 9.593, 15.174], [7.453, 1.126, 14.792], [5.576, 9.574, 13.219], [4.135, 7.596, 19.767], [3.787, 7.337, 12.303], [3.067, 1.679, 16.074], [4.9, 9.519, 14.827], [9.11, 5.267, 10.465], [8.302, 3.581, 14.78], [9.744, 4.387, 14.297], [1.981, 9.469, 13.616], [1.662, 6.482, 13.627], [6.653, 2.872, 16.71], [2.656, 6.342, 15.605], [4.259, 9.164, 17.693], [0.685, 9.424, 11.884], [8.376, 0.262, 17.362], [6.786, 6.704, 15.471], [5.667, 0.377, 17.883], [10.274, 10.482, 15.432], [4.363, 0.585, 15.33], [3.907, 5.014, 13.538]]}, "run_times": ["melt and quench of 2 cells with the learned potential PET-MAD, 64 runs (166 atoms): 2,166 to 7,622 s each on 4 vCPUs (AMD EPYC, Intel Xeon).", "r²SCAN relaxation, 128 runs (166 atoms): 136 to 1,329 s each on 16 vCPUs (AMD EPYC, Intel Xeon).", "HSE06 single point, 4 runs (166 atoms): 404 to 640 s each on 16 vCPUs (AMD EPYC, Intel Xeon)."]}